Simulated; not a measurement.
{"formula": "Sr3SmRhO6", "space_group": "R-3c", "property": "electronic permittivity and Born charges", "method": {"name": "HSE06 perturbation theory, with the ions held, on the structure from r²SCAN", "program": "our DFT code", "known_error": "In our tests of HSE06 on 19 crystals without moments, the electronic permittivity was typically 2% from the measured one, and at worst 35% too low, but no tested crystal had 4f in the core."}, "notes": ["The indices and the reflectance, at normal incidence, hold well below the gap and above the vibrations, and the polarisability is by Clausius and Mossotti's relation. A single permittivity is a mean over directions, and the single index and the reflectance follow from the mean electronic permittivity. The principal indices are listed lowest first, and the birefringence is their spread.", "Tensors have x along a and y in the plane of a and b, and a Born tensor is that of the atom at its site's listed position, with a row for each direction of the field.", "The structure's stability wasn't tested in HSE06.", "The remaining notes are on the crystal's structure and ground state.", "Sm is calculated as trivalent, with its 4f electrons held in the core, so their moment and levels are left out. Its PAW file is pslibrary's, regenerated with an added f projector that was set by agreement with VASP.", "Sm's empty 4f level may really lie below the conduction band, and narrow the gap.", "The gap in r²SCAN is usually too narrow, unless a real 4f level lies inside it."], "values": {"electronic_permittivity": 4.17, "refractive_index": 2.04, "principal_refractive_indices": [1.982, 1.982, 2.16], "birefringence": 0.178, "reflectance_below_the_gap": 0.117, "electronic_polarisability_Å3_per_formula_unit": 19.5, "electronic_permittivity_tensor": [[3.93, 0, 0], [0, 3.93, 0], [0, 0, 4.66]], "born_charges_e": [{"site": "Sr", "mean": 2.62, "tensor": [[2.61, 0, 0], [0, 2.89, 0.4], [0, 0.28, 2.35]]}, {"site": "Sm", "mean": 3.69, "tensor": [[2.4, 0, 0], [0, 2.4, 0], [0, 0, 6.26]]}, {"site": "Rh", "mean": 1.59, "tensor": [[1.49, -0.02, 0], [0.02, 1.49, 0], [0, 0, 1.8]]}, {"site": "O", "mean": -2.19, "tensor": [[-1.71, 0.42, -0.16], [0.34, -2.34, 0.33], [-0.19, 0.35, -2.52]]}]}, "structure": {"cell": {"a": 9.808, "c": 11.466}, "sites": [["Sr", "18e", 0.3698, 0, 0.25], ["Sm", "6a", 0, 0, 0.25], ["Rh", "6b", 0, 0, 0], ["O", "36f", 0.0235, 0.1816, 0.3908]], "relaxed_in": "r²SCAN", "starting_structure": "a calculated one from the Materials Project"}, "ground_state": {"method": "r²SCAN", "program": "our DFT code", "energy_above_hull_meV_per_atom": 0, "magnetic_order_without_4f_moments": "none"}, "run_times": {"this_property": ["Our DFT code, HSE06 single point (22 atoms, 3×3×3 k-mesh): 82 s on 16 vCPUs (Intel Xeon).", "Our DFT code, HSE06 DFPT permittivity and Born charges with their ground state (22 atoms, 3×3×3 k-mesh): 4.3 min on 32 vCPUs (Intel Xeon).", "Together these used 2.6 vCPU-hours."]}}